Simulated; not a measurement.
{"formula": "In3PaF8", "space_group": "Pm-3m", "property": "spin–orbit splittings at the band edges", "method": {"name": "r²SCAN with spin–orbit coupling", "program": "dft", "known_error": "In our tests on 11 semiconductors with no atom heavier than tellurium, r²SCAN's split-off energies were typically 5% under the measured ones (in Carrier and Wei, arXiv:cond-mat/0403409), while its gaps are usually too narrow, and its spin splittings have had only one test against measurement (Sakano et al., arXiv:1205.3005)."}, "notes": ["The bands, and so the gap, were made self-consistent with spin–orbit coupling, with no atom moved.", "The crystal has an inversion, which with time reversal keeps every level twofold, so no band's spins are split.", "The remaining notes are on the crystal's structure and ground state.", "Few compounds of Pa have been made, so a missing competing phase is likelier than usual.", "Where empty 5f levels set the gap, that in r²SCAN can be far narrower than a hybrid functional's, and we haven't tested it against measurement.", "With spin–orbit coupling a gap in r²SCAN is usually too narrow, so it needn't be nearer the real one than the gap without."], "structure": {"cell": {"a": 6.091}, "sites": [["In", "3c", 0, 0.5, 0.5], ["Pa", "1a", 0, 0, 0], ["F", "8g", 0.2105, 0.2105, 0.2105]], "relaxed_in": "r²SCAN", "starting_structure": "a calculated one from the Alexandria database"}, "values": {"r²SCAN_gap_without_the_coupling_eV": 2.29, "r²SCAN_gap_with_the_coupling_eV": 2.15, "valence_top_at": "X", "conduction_bottom_at": "R", "valence_spin_splitting_meV": 0, "valence_spin_splitting_coefficient_α_eV_Å": 0, "conduction_spin_splitting_meV": 0, "conduction_spin_splitting_coefficient_α_eV_Å": 0}, "ground_state": {"method": "r²SCAN", "program": "dft", "energy_above_hull_meV_per_atom": 67, "magnetic_order": "none"}, "notes_on_the_results": {"notes": ["Without the coupling, neither edge is a threefold level that lies clear of the other bands, so no split-off energy is given."]}, "run_times": {"this_property": ["r²SCAN+SOC single point with band energies (12 atoms, 54 k-points, with a search for the band edges over many further k-points): 13 s on 16 vCPUs (Intel Xeon)."]}}